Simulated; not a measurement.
{"material": "KCu4As2", "space_group": "R-3m (166)", "method": "Plane-wave PAW DFT in our DFT code, on a perfect, fully ordered crystal, which may really be disordered, or stable only at another pressure or temperature. The main method, r²SCAN, relaxed it at 0 K within its space group, and searched its primitive cell for a lower electronic or magnetic state. Its Fermi surface is in r²SCAN, PBEsol, LAK (the meta-GGA of Lebeda, Aschebrock and Kümmel), HSE06 and r²SCAN with spin–orbit coupling, all from that structure and any moments, with no further search. Spin–orbit coupling is left out unless it's named. The interpolated bands were cut into sheets at a row of energies, for a thermal mean at 295 K, and Chambers's formula was summed over the electrons' semiclassical orbits on them, without magnetic breakdown. Except in any section on phonons, the scattering isn't calculated. Every state is assumed to have either the same mean free path λ or the same relaxation time, whose size then cancels from the weak-field Hall coefficient. The Hall tensors for assumed scattering in r²SCAN, PBEsol, LAK, HSE06 and r²SCAN with spin–orbit coupling, at 295 and 0 K, and any bands' parts of them, come instead from further runs, in which our own code summed the weak-field limit of Chambers's formula over the sheets' triangles, with no orbits. Those sheets were cut at the usual accuracy.", "definitions": "The Hall tensor R is that of E = (R B) × J, and is negative for electrons. Its mean is a third of its trace. The Hall density is 1/|eR|, from that mean, and counts the carriers only for a single round pocket. ρλ is the resistivity times an equal path, and its mean is that of the mean conductivity. The Hall mobility is the size of the mean R over the mean resistivity, so in an anisotropic metal it mixes directions. It's left out where the anisotropy is extreme, or puts it above the mobility for every choice of axes. The ballistic conductance is per area of the named plane. x lies along a, y in the plane of a and b, and z at right angles to both.", "tests": "Our tests, as shares of a Hall tensor's largest component (or of 0.5e-10 m³/C, if that is more), for assumed scattering: in the main method, finer meshes and sheets moved about 4,000 metals' tensors at 0 K by a median 0.3%, about one in 100 by over 10%, and the worst by 56%. Our own sum over the triangles stands in for the orbits where the usual sheets failed, where ρλ differs over tenfold between directions, or where the tensors at 0 and 295 K lie very far apart. In PBEsol, VASP with BoltzTraP2 repeated 131 cells of up to 8 atoms within a median 2.5% for equal paths and 5% for equal times, though a tenth were over about 20% off, and the worst 73%. The finer settings moved the mean transverse magnetoresistance at 100 T nm by a median 0.3% of itself and up to 20%, where it's over 0.001%. HSE06's k-mesh is twice as coarse as the others', and neither it nor the phonons' meshes were tested.", "lab_check": "Our Hall coefficients missed their lab check, which was fixed beforehand for equal paths. In 15 nonmagnetic compounds at room temperature, two of them silicides and none an aluminide, the main method's differed from the measured ones by a median 59%, with one sign wrong, and 5 of 14 elements' signs were wrong too. For equal times the compounds' differed by 57%, with no sign wrong. With the phonons' own scattering they differed by 39%, with no sign wrong, in the 14 that gave a value. Most of the measurements are of films or were read off figures, and three doubtful ones were left out. Other studies of three of our worst misses, which we looked for only afterwards, differ from those used by up to tenfold and lie nearer to ours, so these figures may overstate our errors up to twofold.", "series": ["Crystals in R-3m with 2 As, 2+2 Cu and 1 X in the primitive cell: Hall coefficients"], "doubts": ["Some of these results are doubtful; see the notes after them."], "with_the_phonons'_scattering": "Its phonons weren't calculated, so its stability is unchecked too.", "Hall_coefficient_at_295_K_for_assumed_scattering_1e-10_m3_C": {"r²SCAN": {"equal_mean_free_paths": {"field along a": 16.2, "field along c": 5.11, "mean": 12.5}, "equal_relaxation_times": {"field along a": -2.6, "field along c": 3.95, "mean": -0.418}}, "PBEsol": {"equal_mean_free_paths": {"field along a": 16.1, "field along c": 4.35, "mean": 12.2}, "equal_relaxation_times": {"field along a": -0.994, "field along c": 3.34, "mean": 0.45}}, "LAK": {"equal_mean_free_paths": {"field along a": 17.0, "field along c": 5.31, "mean": 13.1}, "equal_relaxation_times": {"field along a": -1.87, "field along c": 4.16, "mean": 0.139}}, "HSE06": {"equal_mean_free_paths": {"field along a": 12.1, "field along c": 5.88, "mean": 10.1}, "equal_relaxation_times": {"field along a": -1.98, "field along c": 4.45, "mean": 0.166}}, "r²SCAN with spin–orbit coupling": {"equal_mean_free_paths": {"field along a": 16.2, "field along c": 5.13, "mean": 12.5}, "equal_relaxation_times": {"field along a": -2.6, "field along c": 3.96, "mean": -0.412}}}, "its_mean_for_equal_paths": {"sign": "All 5 methods with a value have it positive, though they share that assumption.", "range_across_methods_1e-10_m3_C": 3.0, "as_percent_of_their_mean_size": 25.0, "equal_times_give_the_opposite_sign_in": ["r²SCAN", "r²SCAN with spin–orbit coupling"]}, "from_that_mean": {"PBEsol": {"sign": "as of holes", "Hall_density_1e22_per_cm3": 0.512, "Hall_density_per_atom": 0.0912}, "LAK": {"sign": "as of holes", "Hall_density_1e22_per_cm3": 0.477, "Hall_density_per_atom": 0.085}, "HSE06": {"sign": "as of holes", "Hall_density_1e22_per_cm3": 0.621, "Hall_density_per_atom": 0.111}}, "by_band_in_r²SCAN_for_equal_paths": {"about": "The bands near the Fermi level, upwards in energy, but for those with next to no part. Two that a screw axis sticks together on a face of the zone count as one.", "bands": [{"percent_of_the_conductivity": 12.0, "part_of_the_mean_Hall_coefficient_1e-10_m3_C": 0.612}, {"percent_of_the_conductivity": 14.7, "part_of_the_mean_Hall_coefficient_1e-10_m3_C": 1.71}, {"percent_of_the_conductivity": 20.7, "part_of_the_mean_Hall_coefficient_1e-10_m3_C": 0.545}, {"percent_of_the_conductivity": 52.7, "part_of_the_mean_Hall_coefficient_1e-10_m3_C": 9.66}]}, "magnetoresistance": {"about": "The rise of the resistivity in a field, in % and to no finer than 0.001, for equal paths. It depends only on the field times the path. A mean is over fields and currents along x, y and z. These values have no lab check.", "transverse_mean": {"r²SCAN": {"100 T nm": 1.2, "1000 T nm": 44.0}, "PBEsol": {"100 T nm": 1.3, "1000 T nm": 45.0}, "LAK": {"100 T nm": 1.1, "1000 T nm": 42.0}, "HSE06": {"100 T nm": 1.1, "1000 T nm": 40.0}, "r²SCAN with spin–orbit coupling": {"100 T nm": 1.2, "1000 T nm": 44.0}}, "longitudinal_mean": {"r²SCAN": {"100 T nm": 1.0, "1000 T nm": 15.0}, "PBEsol": {"100 T nm": 1.0, "1000 T nm": 14.0}, "LAK": {"100 T nm": 1.0, "1000 T nm": 17.0}, "HSE06": {"100 T nm": 1.1, "1000 T nm": 24.0}, "r²SCAN with spin–orbit coupling": {"100 T nm": 1.0, "1000 T nm": 15.0}}, "in_r²SCAN_at_100_T_nm": {"field along x": {"current along x": 0.034, "current along y": 0.048, "current along z": 2.0}, "field along y": {"current along x": 0.048, "current along y": 0.037, "current along z": 2.1}, "field along z": {"current along x": 1.5, "current along y": 1.5, "current along z": 3.0}}}, "Fermi_surface": {"r²SCAN": {"rho_lambda_1e-16_ohm_m2": {"along a": 14.1, "along c": 1550.0, "mean": 21.1}, "mean_speed_1e5_m_s": 6.9, "ballistic_conductance_1e15_S_m2": {"(0001)": 0.0298, "(10-10)": 0.463, "(11-20)": 0.439, "(10-11)": 0.458}}, "PBEsol": {"rho_lambda_1e-16_ohm_m2": {"along a": 13.7, "along c": 882.0, "mean": 20.4}, "mean_speed_1e5_m_s": 6.66, "ballistic_conductance_1e15_S_m2": {"(0001)": 0.0398, "(10-10)": 0.477, "(11-20)": 0.456, "(10-11)": 0.472}}, "LAK": {"rho_lambda_1e-16_ohm_m2": {"along a": 14.2, "along c": 2130.0, "mean": 21.3}, "mean_speed_1e5_m_s": 6.97, "ballistic_conductance_1e15_S_m2": {"(0001)": 0.0255, "(10-10)": 0.459, "(11-20)": 0.434, "(10-11)": 0.454}}, "HSE06": {"rho_lambda_1e-16_ohm_m2": {"along a": 14.7, "along c": 3920.0, "mean": 22.1}, "mean_speed_1e5_m_s": 8.87, "ballistic_conductance_1e15_S_m2": {"(0001)": 0.02, "(10-10)": 0.444, "(11-20)": 0.416, "(10-11)": 0.44}}, "r²SCAN with spin–orbit coupling": {"rho_lambda_1e-16_ohm_m2": {"along a": 14.1, "along c": 1560.0, "mean": 21.1}, "mean_speed_1e5_m_s": 6.87, "ballistic_conductance_1e15_S_m2": {"(0001)": 0.0296, "(10-10)": 0.462, "(11-20)": 0.438, "(10-11)": 0.458}}}, "at_0_K": {"Hall_coefficient_1e-10_m3_C": {"r²SCAN": {"equal_mean_free_paths": {"field along a": 12.8, "field along c": 5.39, "mean": 10.4}, "equal_relaxation_times": {"field along a": -2.77, "field along c": 3.95, "mean": -0.53}}}, "largest_change_of_a_component_with_finer_meshes_and_sheets_in_r²SCAN": {"equal_mean_free_paths": {"1e-10_m3_C": 0.027, "percent_of_the_largest_component": 0.2}, "equal_relaxation_times": {"1e-10_m3_C": 0.007, "percent_of_the_largest_component": 0.2}}}, "copper_calculated_likewise": {"Hall_coefficient_at_295_K_1e-10_m3_C": {"with_the_phonons'_scattering": {"r²SCAN": -0.399, "PBEsol": -0.389, "RPBE": -0.477}, "equal_mean_free_paths": {"r²SCAN": -0.357, "PBEsol": -0.358, "LAK": -0.35, "HSE06": -0.375}, "equal_relaxation_times": {"r²SCAN": -0.452, "PBEsol": -0.453, "LAK": -0.444, "HSE06": -0.472}}, "transverse_magnetoresistance_at_100_T_nm_percent": {"r²SCAN": 0.027, "PBEsol": 0.027, "LAK": 0.027, "HSE06": 0.028}}, "structure_in_r²SCAN": {"conventional_cell": {"lengths_A": [4.0843, 4.0843, 25.8929], "angles_deg": [90.0, 90.0, 120.0]}, "primitive_vectors_A": [[2.0422, 1.179, 8.631], [-2.0422, 1.179, 8.631], [0.0, -2.3581, 8.631]], "fractional_sites": [["K", 0.0, 0.0, 0.0], ["Cu", 0.1454, 0.1454, 0.1454], ["Cu", 0.8546, 0.8546, 0.8546], ["Cu", 0.4466, 0.4466, 0.4466], ["Cu", 0.5534, 0.5534, 0.5534], ["As", 0.2409, 0.2409, 0.2409], ["As", 0.7591, 0.7591, 0.7591]]}, "notes_on_the_results": {"doubts": ["The mean Hall coefficient's sign depends on the scattering: r²SCAN's for equal paths is the opposite of that for equal times, and so may be wrong.", "In r²SCAN its ρλ differs 110-fold between directions, so a polycrystal's Hall coefficient can lie far from this mean.", "In r²SCAN, PBEsol, LAK, HSE06 and r²SCAN with spin–orbit coupling it conducts so poorly in some direction that the Hall components with the current or the Hall voltage along it, and so their mean, may be numerically unsure."]}, "run_times": ["r²SCAN relaxation of the crystal, with a search for lower electronic states, in our DFT code (7 atoms): 158 s on 32 vCPUs (Intel Xeon).", "r²SCAN Fermi sheets at 295 K, with their orbits in a magnetic field, in our DFT code (7 atoms): 80 s on 16 vCPUs (AMD EPYC 9755).", "r²SCAN Fermi sheets at 0 K, with their orbits in a magnetic field, in our DFT code, 2 runs (7 atoms): 26 to 53 s each on 16 vCPUs (AMD EPYC, Intel Xeon).", "PBEsol Fermi sheets at 295 K, with their orbits in a magnetic field, in our DFT code (7 atoms): 33 s on 16 vCPUs (AMD EPYC).", "LAK Fermi sheets at 295 K, with their orbits in a magnetic field, in our DFT code (7 atoms): 55 s on 16 vCPUs (AMD EPYC).", "HSE06 Fermi sheets at 295 K, with their orbits in a magnetic field, in our DFT code (7 atoms): 238 s on 16 vCPUs (Intel Xeon).", "r²SCAN with spin–orbit coupling Fermi sheets at 295 K, with their orbits in a magnetic field, in our DFT code (7 atoms): 104 s on 16 vCPUs (AMD EPYC).", "r²SCAN Fermi sheets at 295 K, for the sum over their triangles, in our DFT code (7 atoms): 63 s on 16 vCPUs (AMD EPYC).", "PBEsol Fermi sheets at 295 K, for the sum over their triangles, in our DFT code (7 atoms): 115 s on 16 vCPUs (Intel Xeon).", "LAK Fermi sheets at 295 K, for the sum over their triangles, in our DFT code (7 atoms): 151 s on 16 vCPUs (AMD EPYC).", "HSE06 Fermi sheets at 295 K, for the sum over their triangles, in our DFT code (7 atoms): 298 s on 16 vCPUs (AMD EPYC).", "r²SCAN with spin–orbit coupling Fermi sheets at 295 K, for the sum over their triangles, in our DFT code (7 atoms): 478 s on 16 vCPUs (AMD EPYC).", "r²SCAN Fermi sheets at 0 K, for the sum over their triangles, in our DFT code (7 atoms): 94 s on 16 vCPUs (AMD EPYC)."]}